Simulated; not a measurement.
{"formula": "CaMn2O4", "space_group": "Fddd", "property": "orbital make-up of the electronic states", "method": {"name": "r²SCAN+U (U = 1.7 eV on Mn), with Löwdin's projections of the states", "program": "our DFT code", "known_error": "In our tests on eleven compounds of Cr to Ni, VASP's U, which acts on other orbitals than our DFT code's, gave the d states 1 to 9 points more of the valence edge, in one made the lowest empty state another band's, and moved the d states' centre up by up to 0.4 eV and the anion's p down by up to 0.6 in the five where those were compared, while another choice of orbitals often changes a share by 10 to 60% of itself."}, "notes": ["Our DFT code projects the states on free atoms' orbitals, made orthogonal by Löwdin's method, and our own script averages over energy, so counts and shares are approximate.", "A shell's centre is the mean energy of the middle 80% of its filled states, over all its element's atoms, and its marks are the means around their 10% and 90% points. Its count includes its share of the bonds, so a formally empty shell has one too.", "What a shell has below the lowest energy that is counted, as in the 2s bands of N, O and F, is left out, so its count can be short.", "Energies are from the valence-band top, and states are counted down to −12 eV. A shell may have gaps between its marks, so its centre is a mean and needn't be a level. Weight in a distant band can pull a mark far out, and the centre too.", "The U lowers the filled states of the shell that it acts on and raises the empty ones, so these figures depend on its size.", "The shares of the highest filled and the lowest empty state are means over any states that are degenerate with them. Those within 0.3 eV can differ, since a flatter band nearby can outweigh that state.", "The rest of the states lies in shells that aren't named, such as most elements' outer s, or in no orbital, as between the atoms. Most metals' empty p shells aren't projected on, so their neighbours' counts and shares take in part of that weight.", "The empty d shell of Ca is projected on for the shares, and not for the counts.", "The d shell of Ca is wide enough to take in part of the neighbours' states, so its weight in the filled states can be too high.", "The remaining notes are on the crystal's structure and ground state.", "In our tests on oxides, the gap in r²SCAN with a U missed measured ones by 0.5 eV on average, and was about as often too wide as too narrow.", "r²SCAN+U can choose the wrong magnetic order, or give one to a crystal that really has none."], "caution": "The crystal's structure or ground state is in some doubt; see the notes after the results.", "values": {"filled_shells": {"Mn 3d": {"electrons_per_atom": 4.9, "centre_eV": -3.29, "lower_mark_eV": -5.2, "upper_mark_eV": -0.9}, "O 2p": {"electrons_per_atom": 5.1, "centre_eV": -2.81, "lower_mark_eV": -4.9, "upper_mark_eV": -0.9}}, "shares_within_0.3_eV_of_the_valence_band_top_percent": {"O 2p": 59, "Mn 3d": 36, "Ca 3d": 2, "the rest": 3}, "shares_within_0.3_eV_of_the_conduction_band_bottom_percent": {"Mn 3d": 54, "O 2p": 32, "Ca 3d": 5, "the rest": 9}, "shares_of_the_highest_filled_state_percent": {"O 2p": 60, "Mn 3d": 36, "Ca 3d": 1, "the rest": 4}, "shares_of_the_lowest_empty_state_percent": {"Mn 3d": 55, "O 2p": 27, "Ca 3d": 7, "the rest": 10}}, "structure": {"origin_choice": 2, "cell": {"a": 6.875, "b": 9.093, "c": 10.583}, "sites": [["Ca", "8a", 0.125, 0.125, 0.125], ["Mn", "16d", 0.5, 0.5, 0.5], ["O", "32h", 0.0234, 0.2909, 0.981]], "relaxed_in": "r²SCAN+U (U = 1.7 eV on Mn)", "starting_structure": "a calculated one from the Alexandria database"}, "ground_state": {"method": "r²SCAN+U", "program": "our DFT code", "energy_above_hull_meV_per_atom": 50, "magnetic_order": "antiferromagnetic"}, "notes_on_the_results": {"notes": ["The remaining notes are on the crystal's structure and ground state.", "The crystal lies 50 meV per atom above another structure of this formula, a measured one (COD 9012372) in space group Pbcm.", "The electrons with a U may settle in several states, and this is the lowest that a search found in this cell."]}, "run_times": {"this_property": ["Our DFT code, r²SCAN+U single point with density of states, 2 runs (14 atoms, 5×5×5 k-mesh, 12×12×12 k-mesh for the density of states, spin-polarised): 59 to 68 s each on 16 vCPUs (AMD EPYC).", "Of these, the runs added for the analysis of the shells (methods run: r²SCAN+U) used 16 vCPU-minutes.", "Of these, the runs added for the analysis of the band edges (methods run: r²SCAN+U) used 18 vCPU-minutes.", "A calculation may also rest on runs that weren't added for it."]}}